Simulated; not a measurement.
{"formula": "Y2NiIr4Ga3", "space_group": "P-4m2", "property": "relaxed structure and formation energy", "method": {"name": "r²SCAN", "program": "dft", "known_error": "On magnetic metals in our tests, it missed measured formation enthalpies by 0.08 eV per atom and volumes by 2% on average. Its competing phases and elements may have used any of our builds. Put on one zero, their energies agreed within 0.13 meV per atom in nine of ten, but about one magnetic run in fifty ended in another state."}, "notes": ["A learned potential took the relaxation's first steps, and DFT finished it. No distortion of lower symmetry was looked for, except any that an order of spins or orbitals brings, so the crystal may be unstable against one.", "The values with spin–orbit coupling rest on a further run, with no atom moved and the spins started along c. All the others leave it out.", "The hull is built from a list of measured and predicted phases of these elements, in the same method. Most of those were relaxed by a learned potential and then loosely by DFT, which in a few left the potential's cell as it was.", "In our tests the cohesive energies of 22 transition metals missed by 0.4 eV per atom on average, and a compound carries its elements' errors in proportion.", "The states at the Fermi level are averaged over about 0.1 eV.", "A label such as Ir1 counts that element's sites, in the structure's order.", "The formation energy is relative to hcp Y (ferromagnetic in r²SCAN, unlike the real metal; the moments lower that metal by about 40 meV per Y atom), ferromagnetic fcc Ni, fcc Ir and α-Ga.", "Our list of phases has no other structure of this formula, so none was compared.", "r²SCAN can give a metal moments that are too large, or that the real one lacks, and can choose the wrong order."], "caution": "Some of these results are doubtful; see the notes after them.", "structure": {"cell": {"a": 4.078, "c": 10.462}, "sites": [["Y", "2g", 0, 0.5, 0.2501], ["Ni", "1a", 0, 0, 0], ["Ir", "1c", 0.5, 0.5, 0.5], ["Ir", "1d", 0, 0, 0.5], ["Ir", "2g", 0, 0.5, 0.8656], ["Ga", "1b", 0.5, 0.5, 0], ["Ga", "2g", 0, 0.5, 0.6338]], "relaxed_in": "r²SCAN", "before_relaxation": {"source": "a calculated one from the Alexandria database", "space_group": "P-4m2", "cell": {"a": 4.07, "c": 10.751}, "sites": [["Y", "2g", 0, 0.5, 0.2492], ["Ni", "1a", 0, 0, 0], ["Ir", "1c", 0.5, 0.5, 0.5], ["Ir", "1d", 0, 0, 0.5], ["Ir", "2g", 0, 0.5, 0.8624], ["Ga", "1b", 0.5, 0.5, 0], ["Ga", "2g", 0, 0.5, 0.6352]]}}, "values": {"formation_energy_eV_per_atom": -0.679, "energy_above_hull_meV_per_atom": 80, "cohesive_energy_eV_per_atom": 5.67, "band_gap_eV": 0.0, "states_at_fermi_level_per_eV_per_atom": 0.53, "unenhanced_sommerfeld_coefficient_mJ_per_K2_per_mol_of_atoms": 1.26, "density_g_per_cm3": 11.59, "volume_Å3_per_atom": 17.4, "magnetic_order": "ferromagnetic", "kind_of_order_is_decided_in_this_method": false, "net_moment_μB_per_formula_unit": 0.74, "formation_energy_with_spin_orbit_eV_per_atom": -0.67, "band_gap_with_spin_orbit_eV": 0.0, "states_at_fermi_level_with_spin_orbit_per_eV_per_atom": 0.53, "dimensions_of_bonding": 3, "is_polar": false, "nearest_neighbours_Å": {"Ir–Ga": 2.43, "Ni–Ir": 2.48, "Y–Ir": 3.13}, "neighbours": {"Y": "8 Ir (4 at 3.13 and 4 at 3.32 Å), 6 Ga (4 at 3.13 and 2 at 3.32 Å) and 2 Ni at 3.32 Å", "Ni": "4 Ir at 2.48 Å, 4 Ga at 2.88 Å and 4 Y at 3.32 Å [distorted cuboctahedron]", "Ir1 and Ir2": "4 Ga at 2.47 Å, 4 Ir at 2.88 Å and 4 Y at 3.32 Å [distorted cuboctahedron]", "Ir3": "3 Ga (1 at 2.43 and 2 at 2.48 Å), 2 Ni at 2.48 Å and 4 Y at 3.13 Å", "Ga1": "4 Ir at 2.48 Å, 4 Ni at 2.88 Å and 4 Y at 3.32 Å [distorted cuboctahedron]", "Ga2": "5 Ir (1 at 2.43 and 4 at 2.47 Å) and 4 Y at 3.13 Å"}, "lowest_mixture_of_other_formulas": [{"formula": "Y4Ir9Ga5", "space_group": "R-3m", "share_of_atoms": 0.432, "formation_energy_eV_per_atom": -0.817, "structure_is_from": "our own calculations"}, {"formula": "Y2Ir3Ga5", "space_group": "Ibam", "share_of_atoms": 0.24, "formation_energy_eV_per_atom": -0.843, "structure_is_from": "Alexandria"}, {"formula": "YIr2", "space_group": "Fd-3m", "share_of_atoms": 0.168, "formation_energy_eV_per_atom": -0.872, "structure_is_from": "the Materials Project"}, {"formula": "Ni5Ga3", "space_group": "Cmmm", "share_of_atoms": 0.16, "formation_energy_eV_per_atom": -0.359, "structure_is_from": "the Materials Project"}], "energy_above_that_mixture_meV_per_atom": 80}, "notes_on_the_results": {"notes": ["The magnetic order is undecided, since the lowest states are too close to rank with confidence."]}, "run_times": {"relaxation_and_ground_state": ["The learned potential PET-OMat, first guess at the structure, which DFT may not use (10 atoms): 11 s on 4 vCPUs (AMD EPYC).", "r²SCAN single point, 8 runs: from 9 s (10 atoms, 196 k-points, light settings) to 40 s (20 atoms, 98 k-points, spin-polarised, light settings) on 4 vCPUs, summing to 2.9 min.", "r²SCAN single point, 6 runs (spin-polarised): from 24 s (10 atoms, 864 k-points) to 4.0 min (40 atoms, 216 k-points) on 16 vCPUs, summing to 10 min.", "r²SCAN relaxation, 2 runs (spin-polarised): 18 s (10 atoms, 256 k-points, 4 steps) and 5.5 min (40 atoms, 60 k-points, 5 steps) on 16 vCPUs (Intel Xeon).", "r²SCAN single point, 2 runs (20 atoms, spin-polarised, light settings): 37 s (100 k-points) and 73 s (108 k-points) on 16 vCPUs (Intel Xeon).", "r²SCAN single point with band energies (10 atoms, 864 k-points, bands at 126 k-points, spin-polarised): 24 s on 16 vCPUs (AMD EPYC).", "r²SCAN single point with density of states (10 atoms, 147 k-points, 1,176-point k-mesh for the density of states, spin-polarised): 26 s on 16 vCPUs (Intel Xeon).", "r²SCAN+SOC single point with density of states (10 atoms, 147 k-points, 1,176-point k-mesh for the density of states): 69 s on 16 vCPUs (Intel Xeon).", "Together these used 5.4 vCPU-hours."]}}